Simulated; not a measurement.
{"formula": "Eu4As2O", "space_group": "I4/mmm", "property": "magnetic ground state among collinear orders", "method": {"name": "r²SCAN+rVV10", "program": "dft", "known_error": "On compounds whose moments are Eu's in our tests, it told rightly whether a magnet has a net moment or is an antiferromagnet in 40 of 65, gave a net moment to 25 of the 51 antiferromagnets, and gave moments to all 6 that have no magnetic order. Its competing phases and elements may have used one too. Put on one zero, their energies agreed within 0.13 meV per atom in nine of ten, but about one magnetic run in fifty ended in another state."}, "notes": ["The moments are spins alone, and a site's is that within a sphere whose radius is about 0.4 of its atom's shortest bond.", "A label such as Eu1 counts that element's sites, in the structure's order.", "The polarisation is averaged over about 0.1 eV.", "r²SCAN can make the volume of a compound of divalent Eu 5% too small."], "caution": "Some of these results are doubtful; see the notes after them.", "structure": {"cell": {"a": 4.71, "c": 15.83}, "sites": [["Eu", "4c", 0, 0.5, 0], ["Eu", "4e", 0, 0, 0.1725], ["As", "4e", 0, 0, 0.3647], ["O", "2a", 0, 0, 0]], "relaxed_in": "r²SCAN+rVV10", "starting_structure": "a measured one from the Crystallography Open Database"}, "values": {"magnetic_order": "ferromagnetic", "kind_of_order_is_decided_in_this_method": true, "net_moment_μB_per_formula_unit": 28.0, "magnetisation_T": 1.86, "site_moments_μB": {"Eu1": 6.56, "Eu2": 6.81, "As": -0.13, "O": -0.1}, "spin_polarisation_at_fermi_level_percent": 97, "list_of_orders": [{"order": "parallel spins", "energy_meV_per_magnetic_atom": 0}, {"order": "spins opposed in none of the Eu1–Eu1 pairs at 3.33 Å, none of the Eu1–Eu2 pairs at 3.61 Å, all of the Eu2–Eu2 pairs at 4.14 Å, none of the Eu1–Eu1 pairs at 4.71 Å and none of the Eu2–Eu2 pairs at 5.46 Å", "energy_meV_per_magnetic_atom": 10.7}, {"order": "spins opposed in none of the Eu1–Eu1 pairs at 3.33 Å, all of the Eu1–Eu2 pairs at 3.61 Å, none of the Eu2–Eu2 pairs at 4.14 Å, none of the Eu1–Eu1 pairs at 4.71 Å and none of the Eu2–Eu2 pairs at 5.46 Å", "energy_meV_per_magnetic_atom": 39}, {"order": "spins opposed in half of the Eu1–Eu1 pairs at 3.33 Å, half of the Eu1–Eu2 pairs at 3.61 Å, half of the Eu2–Eu2 pairs at 4.14 Å, all of the Eu1–Eu1 pairs at 4.71 Å and all of the Eu2–Eu2 pairs at 5.46 Å", "energy_meV_per_magnetic_atom": 50}]}, "ground_state": {"method": "r²SCAN+rVV10", "program": "dft", "energy_above_hull_meV_per_atom": 3}, "notes_on_the_results": {"notes": ["By their coarse meshes of k-points, the list's energies can be several meV off.", "Its volume ends 6% smaller than in the measured structure from which it began, which is beyond the usual error.", "The pairs that O bridges at over 140° are Eu–O–Eu at 4.71 Å (180°) and 5.46 Å (180°).", "This is the lowest state found from 11 collinear starts. The list's distances and energies, per Eu, are from rougher runs with fewer k-points, on the structure relaxed from parallel spins. With the full k-points, and relaxed only where that promised a gain, the best other state lies 10.6 meV per Eu higher. The list leaves out further states, from +41 up.", "The minority spin has a gap of 1.51 eV, with the Fermi level within 0.05 eV of its upper edge. r²SCAN puts europium's filled 4f states too high, which often closes a gap, and then makes its magnetic order and spin polarisation unreliable. In that functional the crystal's electrons nearly fill whole bands, so the real one may well be a semiconductor.", "r²SCAN+rVV10 can choose the wrong magnetic order in a metal."]}}